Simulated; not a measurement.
{"formula": "La2Ag3Ga5", "space_group": "Ibam", "property": "orbital make-up of the electronic states", "method": {"name": "r²SCAN, with Löwdin's projections of the states", "program": "our DFT code", "known_error": "In our tests on 61 crystals, our DFT code and VASP agreed within 0.05 eV on a centre and 1 point on a share nine times in ten, but another choice of orbitals often changes a share by 10 to 60% of itself, and typically moves a centre by 0.1 eV, or by 0.3 for an early metal's d and 0.7 for a metal's p."}, "notes": ["Our DFT code projects the states on free atoms' orbitals, made orthogonal by Löwdin's method, and our own script averages over energy, so counts and shares are approximate.", "A shell's centre is the mean energy of the middle 80% of its filled states, over all its element's atoms, and its marks are the means around their 10% and 90% points. Its count includes its share of the bonds, so a formally empty shell has one too.", "Energies are from the Fermi level, and states are counted down to −12 eV, or −17 for La 5d, Ga 4s and Ga 4p. A shell may have gaps between its marks, so its centre is a mean and needn't be a level. Weight in a distant band can pull a mark far out, and the centre too.", "Densities of states are of both spins, and are converged to about 5%, except beside narrow peaks and in dips. Those at the Fermi level are averaged over about 0.1 eV, so beside a steep edge they take in its tail.", "The rest of the states lies in shells that aren't named, such as most elements' outer s, or in no orbital, as between the atoms. Most metals' empty p shells aren't projected on, so their neighbours' counts and shares take in part of that weight.", "The d shell of La is wide enough to take in part of the neighbours' states, so its weight in the filled states and at the Fermi level can be too high.", "The f shell of La is empty in the free atom, so its count is mixed in from other states, and its weight in the filled states and at the Fermi level depends much on the projection."], "structure": {"cell": {"a": 10.608, "b": 12.683, "c": 6.186}, "sites": [["La", "8j", 0.2356, 0.3726, 0], ["Ag", "4a", 0, 0, 0.25], ["Ag", "8j", 0.1127, 0.6357, 0], ["Ga", "4b", 0.5, 0, 0.25], ["Ga", "8g", 0, 0.2258, 0.25], ["Ga", "8j", 0.1487, 0.1179, 0]], "relaxed_in": "r²SCAN", "starting_structure": "a calculated one from the Alexandria database"}, "values": {"filled_shells": {"La 5d": {"electrons_per_atom": 2.1, "centre_eV": -2.12, "lower_mark_eV": -6.7, "upper_mark_eV": -0.2}, "La 4f": {"electrons_per_atom": 0.1, "centre_eV": -1.58, "lower_mark_eV": -5.4, "upper_mark_eV": -0.2}, "Ag 4d": {"electrons_per_atom": 9.7, "centre_eV": -5.37, "lower_mark_eV": -6.2, "upper_mark_eV": -4.3}, "Ga 4s": {"electrons_per_atom": 1.2, "centre_eV": -6.42, "lower_mark_eV": -9.0, "upper_mark_eV": -2.2}, "Ga 4p": {"electrons_per_atom": 2.3, "centre_eV": -2.72, "lower_mark_eV": -6.8, "upper_mark_eV": -0.5}}, "states_at_the_fermi_level_per_eV_per_atom": 0.43, "mean_states_per_eV_per_atom_in_ranges_from_the_fermi_level": {"−1.5 to 0 eV": 0.52, "−0.3 to 0 eV": 0.48, "0 to 0.3 eV": 0.37, "0 to 1.5 eV": 0.33}, "shares_at_the_fermi_level_percent": {"Ga 4p": 41, "La 5d": 40, "Ag 4d": 6, "La 4f": 4, "Ga 4s": 4, "the rest": 6}, "states_at_the_fermi_level_per_eV_per_atom_of_its_element": {"La 5d": 0.85, "La 4f": 0.088, "Ag 4d": 0.079, "Ga 4s": 0.032, "Ga 4p": 0.35}}, "ground_state": {"method": "r²SCAN", "program": "our DFT code", "energy_above_hull_meV_per_atom": 27, "magnetic_order": "none"}, "notes_on_the_results": {"notes": ["Within 1.5 eV of the Fermi level the density of states, per eV and atom and averaged over about 0.1 eV, is highest (0.60) at −0.75 eV. It stays above half of that from −2.38 to +0.28 eV, which reaches beyond those 1.5 eV. Within 1.5 eV of the Fermi level it is lowest (0.26) at +0.95 eV."]}, "run_times": {"this_property": ["Our DFT code, r²SCAN single point with density of states (20 atoms, 7×7×7 k-mesh, 12×12×12 k-mesh for the density of states): 1.7 min on 16 vCPUs (AMD EPYC)."]}}